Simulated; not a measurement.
{"formula": "C13H16ClCuN3O3", "space_group": "P-1", "property": "relaxed structure and formation energy", "method": {"name": "r²SCAN+rVV10", "program": "dft", "known_error": "On molecular and organic crystals with hydrogen in our tests, none with a Hubbard U, it put 14 formation energies 0.1 eV per atom below their measured enthalpies, and made volumes 5% too small, on average. Its competing phases and elements may have used any of our builds. Put on one zero, their energies agreed within 0.13 meV per atom in nine of ten, but about one magnetic run in fifty ended in another state."}, "notes": ["The hull is built from a list of measured and predicted phases of these elements, in the same method. Most of those were relaxed by a learned potential and then loosely by DFT, which in a few left the potential's cell as it was.", "In our tests the cohesive energies of 22 transition metals missed by 0.4 eV per atom on average, and a compound carries its elements' errors in proportion.", "The formation energy leaves out zero-point energy, which matters with so much hydrogen, and in our tests those of compounds rich in N–H bonds lay 0.06 to 0.19 eV per atom below their measured enthalpies.", "The cohesive energy is relative to free atoms, and not to free molecules.", "An organic compound can lie far above the hull and still keep, since its bonds change only over high barriers.", "The groups are judged by their atoms' distances, and leave out bonds to metals.", "A label such as N1 counts that element's sites, in the structure's order.", "The formation energy is relative to N₂ molecules, H₂ molecules, fcc Cu, graphite, O₂ molecules and Cl₂ molecules.", "Our list of phases has no other structure of this formula, so none was compared.", "r²SCAN binds monovalent Cu in oxides too weakly against divalent Cu and the metal, by about 0.1 eV for each Cu atom in our test against measurement. So it makes Cu₂O unstable against CuO and Cu, though the real one is stable. r²SCAN binds monovalent Cu in halides too weakly against divalent Cu and the metal, by 0.3 to 0.5 eV for each Cu atom in our tests against measurement. So it makes the real CuCl, CuBr and CuI unstable, and halides with less Cu too stable.", "Without a U, the gap in r²SCAN+rVV10 of a compound with moments on an open d shell can be several times too narrow.", "r²SCAN+rVV10 can choose the wrong magnetic order, or give one to a crystal that really has none."], "caution": "Some of these results are doubtful; see the notes after them.", "structure": {"cell": {"a": 7.109, "b": 8.771, "c": 11.415, "alpha": 101.65, "beta": 99.15, "gamma": 94.7}, "sites": [["N", "2i", 0.1856, 0.1558, 0.4913], ["N", "2i", 0.1955, 0.8543, 0.3349], ["N", "2i", 0.3073, 0.9319, 0.5473], ["H", "2i", 0.0839, 0.3568, 0.4538], ["H", "2i", 0.103, 0.7721, 0.1505], ["H", "2i", 0.144, 0.6036, 0.9301], ["H", "2i", 0.1613, 0.1794, 0.9594], ["H", "2i", 0.164, 0.5092, 0.6684], ["H", "2i", 0.1949, 0.5047, 0.1464], ["H", "2i", 0.2005, 0.9017, 0.0245], ["H", "2i", 0.2871, 0.2494, 0.0837], ["H", "2i", 0.3146, 0.3725, 0.8287], ["H", "2i", 0.3368, 0.633, 0.8522], ["H", "2i", 0.3393, 0.4406, 0.3424], ["H", "2i", 0.381, 0.6656, 1.0115], ["H", "2i", 0.3797, 0.9157, 0.9374], ["H", "2i", 0.3806, 0.8945, 0.6196], ["H", "2i", 0.3834, 0.0992, 0.7646], ["H", "2i", 0.3877, 0.6507, 0.534], ["Cu", "2i", 0.122, 0.0608, 0.3181], ["C", "2i", 0.1037, 0.8751, 0.8379], ["C", "2i", 0.1513, 0.3062, 0.5265], ["C", "2i", 0.1686, 0.74, 0.2327], ["C", "2i", 0.1966, 0.3894, 0.645], ["C", "2i", 0.2187, 0.5916, 0.2311], ["C", "2i", 0.2452, 0.8468, 0.9402], ["C", "2i", 0.268, 0.0839, 0.5762], ["C", "2i", 0.2774, 0.6766, 0.9331], ["C", "2i", 0.274, 0.8213, 0.4404], ["C", "2i", 0.2806, 0.3141, 0.7334], ["C", "2i", 0.2991, 0.557, 0.3411], ["C", "2i", 0.3171, 0.1616, 0.6992], ["C", "2i", 0.3262, 0.6713, 0.4462], ["O", "2i", 0.0347, 0.0066, 0.8489], ["O", "2i", 0.0492, 0.7784, 0.7372], ["O", "2i", 0.2218, 0.2788, 0.0114], ["Cl", "2i", 0.412, 0.1636, 0.2475]], "relaxed_in": "r²SCAN+rVV10", "before_relaxation": {"source": "a measured one from the Crystallography Open Database", "space_group": "P-1", "cell": {"a": 7.399, "b": 8.901, "c": 11.747, "alpha": 101.65, "beta": 100.54, "gamma": 93.45}, "sites": [["N", "2i", 0.1852, 0.1528, 0.4888], ["N", "2i", 0.1958, 0.8574, 0.3362], ["N", "2i", 0.3087, 0.9323, 0.5433], ["H", "2i", 0.0921, 0.3504, 0.467], ["H", "2i", 0.1139, 0.7666, 0.1644], ["H", "2i", 0.1566, 0.6233, 0.9246], ["H", "2i", 0.163, 0.197, 0.967], ["H", "2i", 0.1683, 0.4834, 0.6587], ["H", "2i", 0.199, 0.5244, 0.1648], ["H", "2i", 0.2067, 0.886, 0.0071], ["H", "2i", 0.277, 0.251, 0.071], ["H", "2i", 0.3115, 0.3588, 0.8039], ["H", "2i", 0.3149, 0.6397, 0.8543], ["H", "2i", 0.3331, 0.4655, 0.3435], ["H", "2i", 0.3614, 0.6695, 0.9932], ["H", "2i", 0.3619, 0.9015, 0.9346], ["H", "2i", 0.3671, 0.9002, 0.6027], ["H", "2i", 0.3764, 0.1078, 0.7476], ["H", "2i", 0.3804, 0.6532, 0.5156], ["Cu", "2i", 0.123, 0.0619, 0.3174], ["C", "2i", 0.1034, 0.8767, 0.8325], ["C", "2i", 0.1499, 0.3011, 0.5242], ["C", "2i", 0.1688, 0.7439, 0.2359], ["C", "2i", 0.1943, 0.3816, 0.6384], ["C", "2i", 0.2186, 0.5985, 0.2352], ["C", "2i", 0.2445, 0.8457, 0.933], ["C", "2i", 0.268, 0.0826, 0.5719], ["C", "2i", 0.2718, 0.6798, 0.9256], ["C", "2i", 0.2747, 0.8235, 0.4389], ["C", "2i", 0.2803, 0.3073, 0.7247], ["C", "2i", 0.2987, 0.5638, 0.3415], ["C", "2i", 0.318, 0.1585, 0.6914], ["C", "2i", 0.327, 0.6753, 0.4436], ["O", "2i", 0.039, 0.0053, 0.8449], ["O", "2i", 0.0481, 0.7815, 0.7349], ["O", "2i", 0.2239, 0.2762, 0.0125], ["Cl", "2i", 0.4023, 0.1623, 0.2552]]}}, "values": {"formation_energy_eV_per_atom": -0.285, "energy_above_hull_meV_per_atom": 172, "cohesive_energy_eV_per_atom": 4.77, "band_gap_eV": 1.55, "gap_is_direct": true, "least_direct_gap_eV": 1.55, "density_g_per_cm3": 1.76, "volume_Å3_per_atom": 9.24, "magnetic_order": "antiferromagnetic", "kind_of_order_is_decided_in_this_method": false, "net_moment_μB_per_formula_unit": 0.0, "covalent_groups_of_non_metals_per_formula_unit": {"C10H9N3": 1, "C3H5O2": 1, "H2O": 1}, "dimensions_of_bonding": 0, "is_polar": false, "nearest_neighbours_Å": {"H–O": 0.97, "N–H": 1.03, "H–C": 1.08, "C–O": 1.27, "N–C": 1.34, "N–Cu": 1.95, "H–Cl": 2.11}, "neighbours": {"N1 and N2": "2 C at 1.34 to 1.35 Å (118 to 119° apart) and 1 Cu at 1.95 to 1.96 Å", "N3": "1 H at 1.03 Å and 2 C at 1.37 Å (C–N–C 133°)", "H1, H2, H3, H5, H6, H7, H9, H10, H11, H12, H13, H15 and H16": "1 C at 1.08 to 1.10 Å", "H4": "1 O at 0.97 Å, facing 1 O at 1.83 Å (O–H···O 173°)", "H8": "1 O at 0.97 Å, facing 1 Cl at 2.24 Å (O–H···Cl 174°)", "H14": "1 N at 1.03 Å, facing 1 Cl at 2.11 Å (N–H···Cl 167°)", "Cu": "2 N at 1.95 and 1.96 Å, 2 O at 2.00 and 2.07 Å and 1 Cl at 2.50 Å [distorted CuN₂O₂Cl square pyramid]", "C1": "2 O at 1.27 and 1.28 Å (117° apart) and 1 C at 1.49 Å", "C2 and C3": "1 H at 1.08 Å, 1 N at 1.35 Å and 1 C at 1.37 Å (N–C–C 123°)", "C4, C5, C10, C11, C12 and C13": "1 H at 1.08 Å and 2 C at 1.37 to 1.41 Å (C–C–C 118 to 119°)", "C6": "2 H at 1.09 and 1.10 Å (106° apart) and 2 C at 1.49 and 1.52 Å (C–C–C 115°)", "C7 and C9": "2 N at 1.34 to 1.37 Å and 1 C at 1.41 Å", "C8": "3 H at 1.09 Å and 1 C at 1.52 Å", "O1 and O2": "1 C at 1.27 to 1.28 Å and 1 Cu at 2.00 to 2.07 Å (C–O–Cu 88 to 91°)", "O3": "2 H at 0.97 Å (104° apart)", "Cl": "1 H at 2.11 Å (bonded to another atom) and 1 Cu at 2.50 Å"}, "shortest_distances_of_other_pairs_Å": {"Cu–C": 2.39}, "lowest_mixture_of_other_formulas": [{"formula": "NH3·H2O", "space_group": "Pbca", "share_of_atoms": 0.378, "formation_energy_eV_per_atom": -0.675}, {"formula": "C", "share_of_atoms": 0.351}, {"formula": "NH4Cl", "space_group": "P-43m", "share_of_atoms": 0.162, "formation_energy_eV_per_atom": -0.706, "structure_is_from": "the Materials Project"}, {"formula": "H2O", "space_group": "R-3", "share_of_atoms": 0.081, "formation_energy_eV_per_atom": -1.067, "structure_is_from": "the Materials Project"}, {"formula": "Cu", "share_of_atoms": 0.027}], "energy_above_that_mixture_meV_per_atom": 172}, "measured": ["Measured at an unlisted temperature: a = 7.399 Å, b = 8.901 Å, c = 11.747 Å, α = 101.65°, β = 100.54° and γ = 93.45° (Acta Crystallographica C, 1999; COD 2008590). The relaxed volume is 7.8% smaller. In the measured cell, the relaxed fractional coordinates put every atom but H within 0.13 Å of its measured place, and every H within 0.29 Å. A measured place of H is often rough, above all where it was found with X-rays, which hardly see H and put it too near the atom that it is bonded to."], "notes_on_the_results": {"notes": ["DFT reaches this structure both by itself and after a learned potential has taken the relaxation's first steps. No distortion of lower symmetry was looked for, except any that an order of spins or orbitals brings, so the crystal may be unstable against one.", "The lowest orders that were compared lie within 1 meV per magnetic atom of each other, so in this method the crystal would order only below about 10 K, if at all, unless other pairs of spins couple more strongly.", "Its volume ends 8% smaller than in the measured structure from which it began. The calculation leaves out thermal and zero-point expansion.", "The strongest bonds, judged by their lengths, form separate CuC₁₃O₂N₃H₁₄Cl and H₂O groups, and the shortest contact between those is H–O at 1.83 Å. Between atoms other than H it is O–O at 2.80 Å.", "The magnetic order is undecided, since the lowest states are too close to rank with confidence.", "The gap depends on the order: in r²SCAN+rVV10 and on the same k-points, another state, with a net moment of 1.0 μB per formula unit, has a gap that is 0.08 eV narrower.", "The band gap is direct, at the zone-boundary point k = (0.5, 0.5, −0.5). The conduction bands are as low at the zone-boundary point k = (0, 0, 0.5), to within 0.01 eV. Here k is in the reciprocal axes of the conventional cell."]}, "run_times": {"relaxation_and_ground_state": ["The learned potential PET-MAD, first guess at the structure, which DFT may not use (74 atoms): 57 s on 4 vCPUs (AMD EPYC).", "r²SCAN+rVV10 single point, 25 runs: from 6 s (74 atoms, 12 k-points, light settings) to 43 s (74 atoms, 18 k-points, spin-polarised) on 16 vCPUs, summing to 6.8 min.", "r²SCAN+rVV10 relaxation, 5 runs (74 atoms, spin-polarised): from 36 s (12 k-points, 10 steps) to 97 s (72 k-points, 2 steps) on 16 vCPUs, summing to 5.2 min.", "r²SCAN+rVV10 single point with band energies, 2 runs (74 atoms, 72 k-points, spin-polarised): 2.6 min (bands at 87 k-points) and 3.5 min (bands at 45 k-points) on 16 vCPUs.", "Together these used 4.9 vCPU-hours."]}}